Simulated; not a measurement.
{"formula": "Cs2MgGe3Se8", "space_group": "P2_12_12_1", "property": "the band gap as a Kohn–Sham gap plus an explicit derivative discontinuity", "method": {"name": "the GLLB-SC potential, starting from the crystal as relaxed in r²SCAN+rVV10", "program": "GPAW 26.7.0", "run_in": "GLLB-SC", "in_general": "Kuisma and colleagues' potential (2010) models exact exchange, and jumps when an electron is added. It runs self-consistently on the ground state's structure, in any antiferromagnetic order, without spin–orbit coupling. Against measured gaps (Tran and Blaha's list, 2017), at measured cells, ours err by 0.35 eV without bias for 29 common s–p semiconductors. They average 0.8 eV too high for 19 wide-gap insulators, and 0.9 too low for four copper(I) compounds. GPAW gives the levels and the discontinuity, and our own scripts find the band edges. Any check in JDFTx uses pseudopotentials from an atomic solver of our own, since it can't read GPAW's files."}, "values": {"band_gap_in_GLLB-SC_in_eV": 2.91, "excess_of_the_least_direct_gap_over_the_band_gap_in_GLLB-SC_in_eV": 0}, "structure": {"cell": {"a": 7.677, "b": 12.608, "c": 17.796}, "sites": [["Cs", "4a", 0.2292, 0.1865, 0.3487], ["Cs", "4a", 0.243, 0.122, 0.947], ["Mg", "4a", 0.0151, 0.0013, 0.6531], ["Ge", "4a", 0.0136, 0.5252, 0.3459], ["Ge", "4a", 0.2363, 0.5527, 0.6767], ["Ge", "4a", 0.241, 0.5614, 0.0168], ["Se", "4a", -0.0026, 0.4007, 0.4496], ["Se", "4a", 0.0066, 0.9105, 0.2632], ["Se", "4a", 0.0074, 0.1247, 0.7679], ["Se", "4a", 0.0145, 0.1226, 0.5361], ["Se", "4a", 0.2203, 0.3688, 0.6409], ["Se", "4a", 0.2321, 0.1324, 0.151], ["Se", "4a", 0.2342, 0.3774, 0.0512], ["Se", "4a", 0.2397, 0.3703, 0.8427]], "relaxed_in": "r²SCAN+rVV10", "starting_structure": "a measured one from the Crystallography Open Database"}, "notes_on_the_results": {"notes": ["Band gap in GLLB-SC, by GPAW, on the structure that r²SCAN+rVV10 gave: 2.91 eV, direct, at Γ.", "The Kohn–Sham levels lie 2.02 eV apart, and the derivative discontinuity raises the empty ones by 0.88 eV.", "Band gap in r²SCAN+rVV10 itself, by our DFT code in the ground state: 1.88 eV, direct, at Γ."]}, "run_times": {"this_calculation": ["GPAW, GLLB-SC ground state and band-edge search (56 atoms, 8 k-points): 3.9 h on 16 vCPUs (Intel Xeon)."]}}